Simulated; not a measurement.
{"series": "V on Si in SiGe", "what_changes": "the dopant's concentration, and with it the shape of its ordered array", "about": "These values are gathered from the members' own records, and the series may have further members that aren't given here. A pair of members is compared in the methods that have both. The methods disagree on it if two put it in opposite orders, each by more than any stated margin, and it's otherwise too close to tell if one is within that margin. Signs are counted likewise. A percentage is null where the mean size is within the margin. Agreement between methods doesn't show that they're right.", "quantities": [{"quantity": "free electrons for each dopant, with holes negative", "methods_and_checks": ["Plane-wave PAW calculations in VASP 6.6.1 (our patched build) of ordered supercells with the undoped lattice, on r²SCAN's structures (with rVV10 in a layered host), with no spin–orbit coupling. Our own script unfolds their bands onto the host's."], "members": [{"member": "1.56% of the Si sites (3.7×10²⁰ cm⁻³)", "note": "In r²SCAN, TASK and LAK it has a moment.", "r²SCAN": -1.0, "TASK": -1.0, "LAK": -1.0}, {"member": "3.12% of the Si sites (7.3×10²⁰ cm⁻³)", "note": "In HSE06, r²SCAN, TASK and LAK it has a moment. In LAK it mixes so much with the band that its mass is rough.", "HSE06": -1.0, "r²SCAN": -1.0, "TASK": -1.0, "LAK": -1.0}, {"member": "6.25% of the Si sites (1.5×10²¹ cm⁻³)", "note": "In HSE06, r²SCAN, TASK and LAK it has a moment. In HSE06 its carriers are neither clearly free nor clearly bound. In HSE06 and TASK a band edge isn't well defined.", "r²SCAN": -1.0, "TASK": -1.0, "LAK": -1.0}], "agreement": {"margin": 0.15, "all methods": {"on_each_member's_sign": {"agree": 3, "disagree": 0}, "on_each_pair's_order": {"agree": 0, "disagree": 0, "too_close_to_tell": 3}}, "TASK against r²SCAN": {"on_each_member's_sign": {"agree": 3, "disagree": 0}, "on_each_pair's_order": {"agree": 0, "disagree": 0, "too_close_to_tell": 3}, "mean_difference": 0.0, "mean_absolute_difference_as_percent_of_the_mean_size": 0.0, "mean_absolute_difference_in_changes_between_members_as_percent_of_their_mean_size": null}, "LAK against r²SCAN": {"on_each_member's_sign": {"agree": 3, "disagree": 0}, "on_each_pair's_order": {"agree": 0, "disagree": 0, "too_close_to_tell": 3}, "mean_difference": 0.0, "mean_absolute_difference_as_percent_of_the_mean_size": 0.0, "mean_absolute_difference_in_changes_between_members_as_percent_of_their_mean_size": null}}}, {"quantity": "the change in the gap between the host's band edges, at the undoped lattice, in eV", "methods_and_checks": ["Plane-wave PAW calculations in VASP 6.6.1 (our patched build) of ordered supercells with the undoped lattice, on r²SCAN's structures (with rVV10 in a layered host), with no spin–orbit coupling. Our own script unfolds their bands onto the host's. None of these functionals has the carriers' dynamical screening, which narrows a real doped crystal's gap, and only the hybrid has part of their exchange. The gap's narrowing by carriers missed our check: for Si in β-Ga₂O₃ and Zn in GaAs, HSE06 gave only about 12% of that inferred from measurements, and the meta-GGAs about 5%. For 11 isovalent dopants in tetrahedral hosts and In₂O₃, HSE06's change of gap, with the lattice free, always had the measured sign, and a median error of 0.02 eV, or 18% (15 to 34% in the meta-GGAs). It missed our check on the differences between one host's dopants. The array's shape matters. For 147 dopants in two shapes of cell, scaled to one concentration, r²SCAN's change of gap differed by a median of 0.012 eV (28% of it), and for one in ten by over 0.04 eV, or more than its own size. The edges are the host's own, at Γ and at 0.83 of the way from Γ to X, and each is the mean of any states that the dopant splits, at one k-point of the cell. Its own states, a split-off one or another valley may lie further into the gap."], "members": [{"member": "1.56% of the Si sites (3.7×10²⁰ cm⁻³)", "note": "In r²SCAN, TASK and LAK it has a moment.", "r²SCAN": 0.053, "TASK": 0.04, "LAK": 0.035}, {"member": "3.12% of the Si sites (7.3×10²⁰ cm⁻³)", "note": "In HSE06, r²SCAN, TASK and LAK it has a moment. In LAK it mixes so much with the band that its mass is rough.", "HSE06": 0.067, "r²SCAN": 0.117, "TASK": 0.102, "LAK": 0.083}, {"member": "6.25% of the Si sites (1.5×10²¹ cm⁻³)", "note": "In HSE06, r²SCAN, TASK and LAK it has a moment. In HSE06 its carriers are neither clearly free nor clearly bound. In HSE06 and TASK a band edge isn't well defined.", "r²SCAN": 0.237, "LAK": 0.162}], "agreement": {"margin": 0.01, "all methods": {"on_each_member's_sign": {"agree": 3, "disagree": 0}, "on_each_pair's_order": {"agree": 3, "disagree": 0}}, "LAK against r²SCAN": {"on_each_member's_sign": {"agree": 3, "disagree": 0}, "on_each_pair's_order": {"agree": 3, "disagree": 0}, "mean_difference": -0.0423, "mean_absolute_difference_as_percent_of_the_mean_size": 31.2, "mean_absolute_difference_in_changes_between_members_as_percent_of_their_mean_size": 31.0}, "TASK against r²SCAN": {"on_each_member's_sign": {"agree": 2, "disagree": 0}, "on_each_pair's_order": {"agree": 1, "disagree": 0}, "mean_difference": -0.014, "mean_absolute_difference_as_percent_of_the_mean_size": 16.5, "mean_absolute_difference_in_changes_between_members_as_percent_of_their_mean_size": 3.1}}}, {"quantity": "the change in the gap once the lattice is free, in eV", "methods_and_checks": ["Plane-wave PAW calculations in VASP 6.6.1 (our patched build) of ordered supercells with the undoped lattice, on r²SCAN's structures (with rVV10 in a layered host), with no spin–orbit coupling. Our own script unfolds their bands onto the host's. None of these functionals has the carriers' dynamical screening, which narrows a real doped crystal's gap, and only the hybrid has part of their exchange. The gap's narrowing by carriers missed our check: for Si in β-Ga₂O₃ and Zn in GaAs, HSE06 gave only about 12% of that inferred from measurements, and the meta-GGAs about 5%. For 11 isovalent dopants in tetrahedral hosts and In₂O₃, HSE06's change of gap, with the lattice free, always had the measured sign, and a median error of 0.02 eV, or 18% (15 to 34% in the meta-GGAs). It missed our check on the differences between one host's dopants. The array's shape matters. For 147 dopants in two shapes of cell, scaled to one concentration, r²SCAN's change of gap differed by a median of 0.012 eV (28% of it), and for one in ten by over 0.04 eV, or more than its own size. The edges are the host's own, at Γ and at 0.83 of the way from Γ to X, and each is the mean of any states that the dopant splits, at one k-point of the cell. Its own states, a split-off one or another valley may lie further into the gap. To that is added the undoped host's change of gap, in r²SCAN, under the strain that would free the doped cell."], "members": [{"member": "1.56% of the Si sites (3.7×10²⁰ cm⁻³)", "note": "In r²SCAN, TASK and LAK it has a moment.", "r²SCAN": 0.057, "TASK": 0.044, "LAK": 0.039}, {"member": "3.12% of the Si sites (7.3×10²⁰ cm⁻³)", "note": "In HSE06, r²SCAN, TASK and LAK it has a moment. In LAK it mixes so much with the band that its mass is rough.", "HSE06": 0.074, "r²SCAN": 0.124, "TASK": 0.109, "LAK": 0.09}, {"member": "6.25% of the Si sites (1.5×10²¹ cm⁻³)", "note": "In HSE06, r²SCAN, TASK and LAK it has a moment. In HSE06 its carriers are neither clearly free nor clearly bound. In HSE06 and TASK a band edge isn't well defined.", "r²SCAN": 0.251, "LAK": 0.176}], "agreement": {"margin": 0.01, "all methods": {"on_each_member's_sign": {"agree": 3, "disagree": 0}, "on_each_pair's_order": {"agree": 3, "disagree": 0}}, "LAK against r²SCAN": {"on_each_member's_sign": {"agree": 3, "disagree": 0}, "on_each_pair's_order": {"agree": 3, "disagree": 0}, "mean_difference": -0.0423, "mean_absolute_difference_as_percent_of_the_mean_size": 29.4, "mean_absolute_difference_in_changes_between_members_as_percent_of_their_mean_size": 29.4}, "TASK against r²SCAN": {"on_each_member's_sign": {"agree": 2, "disagree": 0}, "on_each_pair's_order": {"agree": 1, "disagree": 0}, "mean_difference": -0.014, "mean_absolute_difference_as_percent_of_the_mean_size": 15.5, "mean_absolute_difference_in_changes_between_members_as_percent_of_their_mean_size": 3.0}}}, {"quantity": "the Fermi level's depth into the valence band, in eV", "methods_and_checks": ["Plane-wave PAW calculations in VASP 6.6.1 (our patched build) of ordered supercells with the undoped lattice, on r²SCAN's structures (with rVV10 in a layered host), with no spin–orbit coupling. Our own script unfolds their bands onto the host's. The rise of the absorption edge, or of the Fermi level over the valence edge, missed our check: for 10 donors in oxides and GaN, HSE06's was always above the measured one, by a median of 0.24 eV, or 82%, and the meta-GGAs' by 0.23 to 0.29 eV. It had the right order in 39 of the 41 pairs of one lab's samples that differ by over 0.05 eV. Between two shapes of cell, for 120 donors and acceptors in r²SCAN, the dopant's effect on the Fermi level differed by a median of 0.006 eV (2% of its depth), and for one in ten by over 0.04 eV (9%). Its effect on the mass differed by under 4% of the mass for nine in ten."], "members": [{"member": "1.56% of the Si sites (3.7×10²⁰ cm⁻³)", "note": "In r²SCAN, TASK and LAK it has a moment.", "r²SCAN": 0.146, "TASK": 0.158, "LAK": 0.137}, {"member": "3.12% of the Si sites (7.3×10²⁰ cm⁻³)", "note": "In HSE06, r²SCAN, TASK and LAK it has a moment. In LAK it mixes so much with the band that its mass is rough.", "HSE06": 0.184, "LAK": 0.178}]}, {"quantity": "the holes' optical mass, in free electron masses", "methods_and_checks": ["Plane-wave PAW calculations in VASP 6.6.1 (our patched build) of ordered supercells with the undoped lattice, on r²SCAN's structures (with rVV10 in a layered host), with no spin–orbit coupling. Our own script unfolds their bands onto the host's. The masses missed our check against measured plasma energies: for 10 pairs of host and dopant, HSE06's median error was 32%, and the meta-GGAs' 19 to 34%. In HSE06, Mo in In₂O₃ got no mass, and counts as a miss. P in Ge was within 1%, Sn in In₂O₃ about 10% too light, C in GaAs 45% too heavy, and Nb in SrTiO₃ 65% too light. Two labs' masses for Al in ZnO themselves differ by a factor of 1.8. Between two shapes of cell, for 120 donors and acceptors in r²SCAN, the dopant's effect on the Fermi level differed by a median of 0.006 eV (2% of its depth), and for one in ten by over 0.04 eV (9%). Its effect on the mass differed by under 4% of the mass for nine in ten."], "members": [{"member": "1.56% of the Si sites (3.7×10²⁰ cm⁻³)", "note": "In r²SCAN, TASK and LAK it has a moment.", "r²SCAN": 0.368, "TASK": 0.351, "LAK": 0.403}, {"member": "3.12% of the Si sites (7.3×10²⁰ cm⁻³)", "note": "In HSE06, r²SCAN, TASK and LAK it has a moment. In LAK it mixes so much with the band that its mass is rough.", "HSE06": 0.43, "LAK": 0.476}]}, {"quantity": "the holes' optical mass over that of the undoped host's rigid bands with as many, less one, in %", "methods_and_checks": ["Plane-wave PAW calculations in VASP 6.6.1 (our patched build) of ordered supercells with the undoped lattice, on r²SCAN's structures (with rVV10 in a layered host), with no spin–orbit coupling. Our own script unfolds their bands onto the host's. Between two shapes of cell, for 120 donors and acceptors in r²SCAN, the dopant's effect on the Fermi level differed by a median of 0.006 eV (2% of its depth), and for one in ten by over 0.04 eV (9%). Its effect on the mass differed by under 4% of the mass for nine in ten."], "members": [{"member": "1.56% of the Si sites (3.7×10²⁰ cm⁻³)", "note": "In r²SCAN, TASK and LAK it has a moment.", "r²SCAN": 26.0, "TASK": 31.0, "LAK": 31.0}, {"member": "3.12% of the Si sites (7.3×10²⁰ cm⁻³)", "note": "In HSE06, r²SCAN, TASK and LAK it has a moment. In LAK it mixes so much with the band that its mass is rough.", "HSE06": 35.0, "LAK": 45.0}]}, {"quantity": "the lattice's mean linear strain over the dopants' density, in Å³", "methods_and_checks": ["r²SCAN in VASP 6.6.1 (our patched build): the stress of an ordered supercell, relaxed at the undoped lattice, over the host's stiffness. Against measured lattices, for 17 dopants in Si, Ge, diamond, GaAs, GaSb and two oxides, the median error in the strain over the dopants' density was 0.25 Å³, or 9%, with every sign right, which passed our check. In those oxides, Nb's in SrTiO₃ was 1% too large, and Sn's in In₂O₃ 37% too small. It has no layered host."], "members": [{"member": "1.56% of the Si sites (3.7×10²⁰ cm⁻³)", "note": "In r²SCAN, TASK and LAK it has a moment.", "r²SCAN": 2.07}, {"member": "3.12% of the Si sites (7.3×10²⁰ cm⁻³)", "note": "In HSE06, r²SCAN, TASK and LAK it has a moment. In LAK it mixes so much with the band that its mass is rough.", "r²SCAN": 2.11}, {"member": "6.25% of the Si sites (1.5×10²¹ cm⁻³)", "note": "In HSE06, r²SCAN, TASK and LAK it has a moment. In HSE06 its carriers are neither clearly free nor clearly bound. In HSE06 and TASK a band edge isn't well defined.", "r²SCAN": 2.15}]}]}